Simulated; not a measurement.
{"title": "Diffusion of Ta through IrSi, by Ir vacancies", "series": ["Guests in IrSi, on the Ir site", "Ta in silicides, on a metal's site"], "method": "Plane-wave PAW DFT in our DFT code, in a neutral periodic cell of the ideal crystal, of fixed size, at 0 K, with no zero-point energy or spin–orbit coupling. The learned potential PET-OMat-S 1.0 proposed starting structures, and gives none of the values. r²SCAN relaxed them with quicker settings: a 2×2×2 k-mesh, a smearing of 0.2 eV, coarser grids, larger cores for a host's late metals, and plane waves that fade out around 390 eV. r²SCAN's energies are single points at those structures, on a 6×6×5 mesh (interpolated from a coarser one) with that cutoff at 570 eV and a search for lower electronic and magnetic states, and are extrapolated from a smearing of 0.1 eV to none. PBEsol, RPBE and optB86b-vdW gave single points on the coarse mesh, with spin only where r²SCAN has moments and with those structures stretched to each one's own lattice, and take r²SCAN's correction for the mesh. Tantalum has 13 valence electrons.", "search": "The potential found 20 forms and tried 112 paths between them. r²SCAN then made 31 relaxations, screened the saddles that could matter by single points, and made 35 climbing-image elastic bands, from bent starts. No saddle's vibrations were calculated. The search allows one vacancy, within 5.1 Å of the guest, and at most one host atom on a wrong site, so it leaves out clusters of vacancies. This is diffusion through the perfect lattice, while in a real film grain boundaries are often much faster.", "definitions": "The migration barrier is the highest saddle of the lowest path found on which the guest can travel without end, over the defect's lowest form. The pair has to travel as a whole, so the vacancy must also get round the guest, or leave it and come back. A binding energy is positive where the two attract. The activation energies are the highest saddle over the lone guest on its site, with and without the cost of making the vacancy, and hold at low temperature while few guests are paired. But where a vacancy costs less than the binding energy, most guests on these sites are paired in equilibrium, so the one with equilibrium vacancies counts from the pair, and equals the migration barrier. Clusters aren't allowed for. A guest that prefers another sort of site has to pay that difference too. A removed host atom goes to a reservoir at either of two limits. Each is where the host meets that pure element (face-centred cubic Ir; diamond-cubic Si) or, if that comes first, where the other element's vacancies cost nothing. Each method has its own limits, which are named as in r²SCAN. These are outer bounds, which ignore antisites, the host's other compounds and any that the guest would form. A relaxation volume is by how much the defect would swell the crystal at a fixed shape (which the bulk modulus also assumes), and directions are on the conventional cell's three axes.", "known_errors": "Against measurements, the main method's activation energies with equilibrium vacancies, taken at a pure element's chemical potential or midway between the two and not at these records' narrower limits, were 51% off on average (2.25 eV, and at worst 101% too high, for Mo in MoSi₂) for 10 cases in TiC, ZrC, NbC, NiAl, MoSi₂, TiSi₂, CoSi₂ and TiN, and 9 were too high. That misses our mark for the values. The other functionals erred alike. The cell's size and the search's limits explain a part. The rest, which wasn't tested, is probably that real samples are off stoichiometry, and diffuse by clusters of defects or along boundaries. So diffusion in a real film may be many decades faster. The barrier wasn't checked apart from the other terms. In tests, a final mesh 1.6 times as dense moved 9 barriers by 0.01 eV on average (0.4% of their size, and 0.03 eV at most), and 21 vacancies' formation energies by 0.03 eV on average (1.4% of their size, and 0.13 eV at most). Cells of twice the size moved 14 barriers by 0.09 eV on average (3.0% of their size, and 0.39 eV at most), and 12 vacancies' formation energies by 0.07 eV on average (2.3% of their size, and 0.29 eV at most). VASP in our DFT code's place moved 7 barriers by 0.01 eV on average (0.3% of their size, and 0.02 eV at most), and 4 vacancies' formation energies by 0.01 eV on average (0.3% of their size, and 0.02 eV at most). The search can miss a lower path or form. Of 53 routes that a test searched again, twice as hard and with other potentials, 4 ended with a saddle or a resting form over 0.1 eV lower, and 2 with one that much higher, by up to 23% of the barrier. Binding energies are less sure in proportion. The denser mesh moved 7 of them by 0.03 eV on average (9% of their size, and 0.06 eV at most), and the larger cells moved 10 by 0.04 eV (10%, and 0.14 eV at most).", "doubts": ["Some of these results are doubtful; see the notes after them."], "host": {"name": "IrSi", "structure": "MnP type", "space_group": "Pnma (62)", "r²SCAN lattice constants, Å": [5.54, 3.259, 6.265], "r²SCAN bulk modulus, GPa": 242, "supercell": "96 sites, at least 11.61 Å from their images", "formation energy, eV per atom": {"r²SCAN": -0.73, "PBEsol": -0.73, "RPBE": -0.66, "optB86b-vdW": -0.65}, "r²SCAN mean Bader charges, e": {"Ir": -1.32, "Si": 1.32}, "r²SCAN chemical potentials, in eV from the pure elements'": {"Ir-rich": {"Ir": 0.0, "Si": -1.46}, "Si-rich": {"Ir": -1.46, "Si": 0.0}}}, "values": {"migration barrier, eV": {"r²SCAN": 3.31, "PBEsol": 3.34, "RPBE": 2.97, "optB86b-vdW": 3.09}, "vacancy's formation energy, eV": {"against pure Ir": {"r²SCAN": 1.83, "PBEsol": 1.8, "RPBE": 1.65, "optB86b-vdW": 1.65}, "Ir-rich": {"r²SCAN": 1.83, "PBEsol": 1.8, "RPBE": 1.65, "optB86b-vdW": 1.65}, "Si-rich": {"r²SCAN": 0.37, "PBEsol": 0.34, "RPBE": 0.32, "optB86b-vdW": 0.36}}, "activation energy with equilibrium vacancies, eV": {"Ir-rich": {"r²SCAN": 4.97, "PBEsol": 4.93, "RPBE": 4.47, "optB86b-vdW": 4.57}, "Si-rich": {"r²SCAN": 3.5, "PBEsol": 3.47, "RPBE": 3.14, "optB86b-vdW": 3.28}}, "binding energy of the lowest pair, eV": {"r²SCAN": 0.17, "PBEsol": 0.21, "RPBE": 0.15, "optB86b-vdW": 0.17}, "activation energy at a fixed concentration of vacancies, eV": {"r²SCAN": 3.13, "PBEsol": 3.13, "RPBE": 2.82, "optB86b-vdW": 2.92}, "r²SCAN binding energy of a pair 4.48 Å apart, partly with the quicker settings, eV": -0.02, "the path's highest hop that moves the guest": {"in which": "the guest moves 4.23 Å", "its top over the lowest pair, eV": {"r²SCAN": 3.02, "PBEsol": 3.34, "RPBE": 2.94, "optB86b-vdW": 3.09}}, "directions": "That barrier is for travel along [0 1 0] or any equivalent. A vacancy that goes further than 5.1 Å from the guest wasn't tried, and might open more directions at that barrier.", "migration barrier within the (1 0 0) plane or any equivalent (an upper bound), eV": {"r²SCAN": 3.55, "PBEsol": 3.72, "RPBE": 3.28, "optB86b-vdW": 3.46}, "migration barrier in all three dimensions (an upper bound), eV": {"r²SCAN": 3.66, "PBEsol": 3.78, "RPBE": 3.39, "optB86b-vdW": 3.56}, "agreement": "r²SCAN, PBEsol, RPBE and optB86b-vdW put the migration barrier from 2.97 to 3.34 eV, a spread of 11% of r²SCAN's value."}, "rates": {"about": "Each is log₁₀ of a rate in s⁻¹, as ν exp(−E/kT) with that functional's energy. ν is 4 THz, the frequency in a sine-shaped well of the limiting hop's r²SCAN height, length and mass. That leaves out the entropy and the number of equivalent hops, which can add two or more decades, and an error of 0.1 eV is 0.75 decades at 400 °C.", "one pair's passages over the highest saddle": {"100 °C": {"r²SCAN": -32.0, "PBEsol": -32.5, "RPBE": -27.6, "optB86b-vdW": -29.1}, "400 °C": {"r²SCAN": -12.1, "PBEsol": -12.4, "RPBE": -9.7, "optB86b-vdW": -10.5}, "800 °C": {"r²SCAN": -2.9, "PBEsol": -3.1, "RPBE": -1.4, "optB86b-vdW": -1.9}}}, "the lowest form, in r²SCAN": {"form": "The guest is on a site of Ir, 0.11 Å from its centre. Empty site: Ir (4.1 Å from the guest).", "guest's nearest atoms' distances, Å": {"Si": [2.54, 2.59, 2.64, 2.65, 2.67, 2.68], "Ir": [2.67, 2.8, 2.8, 2.84, 3.11, 3.21]}, "guest's Bader charge, e": 1.45, "guest's Bader volume, Å³": 12.7, "guest's moment, μB": 0.0, "relaxation volume, Å³": 0.0, "atoms around the guest (x y z from it, Å)": "Si -1.06 1.58 1.69; Si -1.11 -1.70 1.61; Si 0.91 0.04 2.48; Si -1.99 -0.01 -1.76; Ir 2.60 -0.07 0.62; Si 1.89 1.73 -0.76; Si 1.83 -1.77 -0.83; Ir -0.03 1.49 -2.37; Ir -2.73 0.08 0.61; Ir -0.04 -1.50 -2.41; Ir 0.02 3.10 0.19; Ir 0.00 -3.21 0.10"}, "the highest saddle, in r²SCAN": {"on a hop in which": "an atom of Ir moves 2.22 Å", "that atom's nearest atoms' distances, Å": {"Si": [2.22, 2.35, 2.39, 2.52], "Ir": [2.59, 2.84]}, "guest's nearest atoms' distances, Å": {"Si": [2.57, 2.57, 2.64, 2.65, 2.68, 2.69], "Ir": [2.58, 2.8, 2.84, 2.85, 3.15, 3.16]}, "guest's Bader charge, e": 1.46, "guest's Bader volume, Å³": 12.6, "guest's moment, μB": 0.0, "relaxation volume, Å³": 9.0, "atoms around the guest (x y z from it, Å)": "Si -1.04 1.63 1.70; Si -1.01 -1.64 1.70; Ir 2.55 -0.06 0.40; Si -2.00 0.02 -1.73; Si 0.85 -0.01 2.51; Si 1.84 1.75 -0.88; Si 1.79 -1.80 -0.91; Ir -2.72 -0.06 0.66; Ir -0.06 1.54 -2.39; Ir -0.09 -1.51 -2.42; Ir 0.02 3.14 0.16; Ir 0.02 -3.16 0.13"}, "path": {"about": "Energies here are r²SCAN's with the quicker settings, over form A, which is the lowest with the final ones. These hops can be repeated without end, and each round advances the guest by 1.63 Å along [0 1 0] on average.", "forms": {"A": {"energy, eV": 0.0, "form": "The guest is on a site of Ir, 0.11 Å from its centre. Empty site: Ir (4.1 Å from the guest)."}, "B": {"energy, eV": 0.19, "form": "The guest is on a site of Ir, 0.15 Å from its centre. Empty site: Ir (4.6 Å from the guest)."}, "C": {"energy, eV": 2.74, "form": "The guest is on a site of Ir, 0.11 Å from its centre. Empty or shared sites: Si (2.5 Å from the guest), Ir (4.5 Å from the guest), Ir (4.5 Å from the guest). An atom of Si (3.2 Å from the guest) lies off the sites, 2.38 Å from an atom of Ir. An atom of Ir (4.7 Å from the guest) lies off the sites, 2.25 Å from an atom of Si."}}, "hops": [{"from": "A", "to": "B", "in which": "an atom of Ir moves 2.7 Å", "top, eV": 3.08}, {"from": "B", "to": "C", "in which": "an atom of Ir moves 2.22 Å", "top, eV": 3.29}, {"from": "C", "to": "B", "in which": "an atom of Ir moves 2.04 Å", "top, eV": 3.29}, {"from": "B", "to": "A", "in which": "an atom of Ir moves 2.7 Å", "top, eV": 3.08}, {"from": "A", "to": "A", "in which": "the guest moves 4.23 Å", "top, eV": 3.11}]}, "notes_on_the_results": {"doubts": ["A host atom's hop limits the path, and atoms can take wrong sites well under its top. Cycles with two host atoms on wrong sites weren't tried, so the barrier is an upper bound."]}, "run_times": ["r²SCAN relaxation of the perfect supercell, in our DFT code (96 atoms): 40 s on 16 vCPUs (AMD EPYC).", "r²SCAN single points at the full cutoff, on the fine mesh with a search for lower electronic states, and on the coarse mesh, in our DFT code, 12 runs (95 to 96 atoms): 29 to 41 s each on one H100.", "single points in PBEsol, RPBE, optB86b-vdW, in our DFT code, 4 runs (95 to 96 atoms): 10 to 44 s each on one H100.", "relaxations of a reference crystal or molecule in each functional, in our DFT code, 8 runs (1 to 8 atoms): 8 to 105 s each on 8 vCPUs (AMD EPYC).", "a search for forms and paths with the learned potential PET-OMat-S 1.0, which only proposes structures (95 atoms): 1,341 s on 8 vCPUs (AMD EPYC).", "a stretch of the search for the lowest path, which is many r²SCAN relaxations and elastic bands, in our DFT code (95 atoms): 640 s on one H100.", "a search for single sites' forms with the learned potential PET-OMat-S 1.0, which only proposes structures, 2 runs (95 to 96 atoms): 48 to 237 s each on 4 vCPUs (Intel Xeon).", "r²SCAN relaxations of one site, in our DFT code, 2 runs (95 to 96 atoms): 61 to 137 s each on 8 vCPUs (AMD EPYC, Intel Xeon 6975P-C)."]}